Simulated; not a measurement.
{"formula": "Rb3TiF7", "space_group": "P4/mbm", "property": "Seebeck coefficient against doping and temperature", "of": {"carriers": "holes"}, "method": {"name": "Boltzmann equation at a constant relaxation time, on r²SCAN's bands with spin–orbit coupling", "program": "The DFT code and BoltzTraP2 26.3.1", "known_error": "In our only tests with gaps over 1 eV in r²SCAN, on three oxides and TiCoSb, whose gaps reach 2.2 eV, it fell short of all 14 measured coefficients, typically by a third. Our checks add no k-points between the lines that a note describes, so a value can occasionally be off by several times what they show, above all where many bands cross near an edge, as in a supercell."}, "notes": ["Each mass is that of one parabolic band with as many holes and the same conductivity or Seebeck coefficient.", "The values without an axis are for grains of all orientations side by side.", "While one sign of carrier conducts, the coefficient depends on how the relaxation time changes with energy, and not on its length. The second set of values has scattering in proportion to the density of states, which in doped crystals missed measurements by more, nearly always falling short, and sometimes had the wrong sign.", "The highest power factor is sought among the dopings of 10¹⁷ to 10²¹ per cm³ that give the coefficient the carriers' own sign, and leave the Fermi level within 0.5 eV of the gap.", "Doping only moves the Fermi level in the static crystal's bands, which is crude at 10²¹ per cm³. Phonon drag and polarons are left out, and whether the crystal can be so doped or so heated isn't calculated.", "The remaining notes are on the crystal's structure and ground state.", "The gap of a halide in r²SCAN is typically 25 to 35% too narrow, by our tests."], "caution": "Some of these results are doubtful; see the notes after them.", "values": {"net_doping_per_cm3": [1e+18, 1e+19, 1e+20, 1e+21], "seebeck_coefficient_microvolt_per_K": {"300 K": [838, 639, 441, 242], "600 K": [871, 672, 474, 273], "900 K": [881, 682, 484, 283]}, "seebeck_coefficient_with_scattering_by_density_of_states_microvolt_per_K": {"300 K": [830, 632, 434, 242], "600 K": [877, 679, 480, 281], "900 K": [887, 688, 490, 289]}, "seebeck_coefficient_by_axis_microvolt_per_K": {"a": {"300 K": [null, null, null, null], "600 K": [null, null, null, null], "900 K": [null, null, null, null]}, "c": {"300 K": [939, 740, 542, 339], "600 K": [926, 727, 529, 326], "900 K": [917, 718, 520, 318]}}, "conductivity_over_relaxation_time_1e18_per_ohm_m_s": {"300 K": [null, null, null, null], "600 K": [null, null, null, null], "900 K": [null, null, null, null]}, "conductivity_over_relaxation_time_by_axis_1e18_per_ohm_m_s": {"a": {"300 K": [null, null, null, null], "600 K": [null, null, null, null], "900 K": [null, null, null, null]}, "c": {"300 K": [0.0013, 0.013, 0.13, 1.4], "600 K": [0.002, 0.02, 0.2, 2.1], "900 K": [0.002, 0.02, 0.2, 2.1]}}, "fermi_level_below_the_valence_band_top_eV": {"300 K": [-0.19, -0.13, -0.07, -0.01], "600 K": [-0.43, -0.31, -0.19, -0.07], "900 K": [-0.68, -0.5, -0.32, -0.14]}, "conductivity_mass_in_electron_masses": {"300 K": [null, null, null, null], "600 K": [null, null, null, null], "900 K": [null, null, null, null]}, "seebeck_mass_in_electron_masses": {"300 K": [14, 14, 14, 14], "600 K": [9.3, 9.3, 9.2, 8.8], "900 K": [6.7, 6.7, 6.7, 6.4]}, "highest_power_factor_over_relaxation_time_1e10_W_per_m_K2_s": {"300 K": null, "600 K": null, "900 K": null}, "doping_at_that_power_factor_per_cm3": {"300 K": null, "600 K": null, "900 K": null}, "seebeck_coefficient_at_that_power_factor_microvolt_per_K": {"300 K": null, "600 K": null, "900 K": null}, "gap_of_these_bands_eV": 3.66}, "structure": {"cell": {"a": 8.075, "c": 5.949}, "sites": [["Rb", "2a", 0, 0, 0], ["Rb", "4h", 0.1898, 0.6898, 0.5], ["Ti", "2d", 0, 0.5, 0], ["F", "2b", 0, 0, 0.5], ["F", "4g", 0.1636, 0.6636, 0], ["F", "8k", 0.3863, 0.8863, 0.2263]], "relaxed_in": "r²SCAN", "starting_structure": "a measured one from the Crystallography Open Database"}, "ground_state": {"method": "r²SCAN", "program": "dft", "energy_above_hull_meV_per_atom": 7, "magnetic_order": "none"}, "notes_on_the_results": {"notes": ["The holes are so heavy that they may hop rather than move in bands, which the calculation assumes.", "The bands have a gap of 3.66 eV, against a gap of 3.68 eV without spin–orbit coupling.", "Within 0.3 eV of their top, the valence bands have maxima at Γ (one valley), at Γ (one valley, 0.02 eV lower), at M (one valley, 0.03 eV lower), at M (one valley, 0.06 eV lower) and further off at other points. Valleys with a barrier of under 15 meV between them count as one. Where two bands cross, the interpolation can make the crossing look like a valley.", "The sums count the calculated bands' states within 1.2 eV of the band edges, with BoltzTraP2's limit on the Fermi function's argument (fd._FD_XMAX) set to 60. For the second set, our script finds the mean squared velocity at each energy in bins of 0.005 meV, on up to eight randomly shifted k-meshes.", "BoltzTraP2 interpolated the bands from 120 k-points that symmetry leaves distinct, and misses further points near the edges by about 1 meV. The crystal's lattice planes lie up to 8.1 Å apart, so each k-point near a band edge was put on a line of 20 across the zone, at right angles to those planes. As a check, the sums were repeated with lines of half as many, with other random shifts. That changes the given tables of Seebeck coefficients and conductivities by 1% or less, with a coefficient's size taken as at least 86 μV/K and at most 500. Any that it changes by over 5%, or doesn't give, is null, as is an axis's coefficient wherever its conductivity is. So is any mass or power factor that rests on one, or itself changes by over 10%, or whose best doping isn't settled."]}, "run_times": {"this_property": ["r²SCAN+SOC single point with band energies, 2 runs (22 atoms, 24 k-points): 16 s (bands at 28 k-points) and 25 s (bands at 24 k-points) on 16 vCPUs.", "r²SCAN+SOC single point with band energies (22 atoms, 24 k-points, bands at 102 k-points): 92 s on 16 vCPUs (Intel Xeon).", "BoltzTraP2, band interpolation and Boltzmann transport, 2 runs (22 atoms, 12 bands): 13 s (120 irreducible k-points) and 13 s (60 irreducible k-points) on 4 vCPUs (AMD EPYC).", "BoltzTraP2, band interpolation and search for valleys (22 atoms, 12 bands, 24 irreducible k-points): 2 s on 4 vCPUs (Intel Xeon).", "Together these used 37 vCPU-minutes."]}}